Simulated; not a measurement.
{"formula": "CsB3O3F2(OH)2", "space_group": "P2_1/c", "property": "electric field gradients and quadrupole couplings", "method": {"name": "r²SCAN", "program": "dft", "known_error": "In our tests on 74 crystals, 83 quadrupole couplings of various elements lay typically 10% from the measured ones, and within 25% four times in five, though small ones can be far off."}, "notes": ["The gradients are for atoms at rest. Vzz is the tensor's principal value of largest size. A coupling is the size of eQVzz/h, for the isotope's tabulated quadrupole moment Q (Stone, IAEA, INDC(NDS)-0833, 2021). A site's number counts its element's sites in the structure's order.", "Our tests had no ²H. Where water or a CH₃, NH₃ or NH₄ group turns, a measured coupling is an average, and can be far smaller.", "The remaining notes are on the crystal's structure and ground state.", "The gap in r²SCAN is typically 20 to 30% too narrow, by our tests."], "structure": {"cell": {"a": 7.523, "b": 5.866, "c": 15.532, "beta": 99.46}, "sites": [["Cs", "4e", 0.0872, 0.2129, 0.1157], ["H", "4e", 0.3394, 0.5449, 0.4846], ["H", "4e", 0.3606, 0.616, 0.2903], ["B", "4e", 0.2269, 0.222, 0.3686], ["B", "4e", 0.4295, 0.5846, 0.8411], ["B", "4e", 0.4504, 0.723, 0.0666], ["O", "4e", 0.261, 0.005, 0.331], ["O", "4e", 0.3054, 0.6795, 0.5163], ["O", "4e", 0.3795, 0.1922, 0.9301], ["O", "4e", 0.423, 0.5296, 0.1131], ["O", "4e", 0.4669, 0.7072, 0.3092], ["F", "4e", 0.0755, 0.2077, 0.4114], ["F", "4e", 0.1822, 0.1104, 0.8008]], "relaxed_in": "r²SCAN", "starting_structure": "a measured one from the Crystallography Open Database"}, "values": {"sites": {"Cs": {"Vzz_1e21_V_per_m2": -1.71, "asymmetry": 0.15, "isotope": "133Cs", "quadrupole_coupling_size_MHz": 0.142, "highest_NQR_line_MHz": 0.03}, "H1": {"Vzz_1e21_V_per_m2": 3.09, "asymmetry": 0.1, "isotope": "2H", "quadrupole_coupling_size_MHz": 0.214, "highest_NQR_line_MHz": 0.165}, "H2": {"Vzz_1e21_V_per_m2": 4.03, "asymmetry": 0.07, "isotope": "2H", "quadrupole_coupling_size_MHz": 0.279, "highest_NQR_line_MHz": 0.214}, "B1": {"Vzz_1e21_V_per_m2": 0.51, "asymmetry": 0.7, "Vzz_axis": "at 50° to its shortest bond (to F)", "isotope": "11B", "quadrupole_coupling_size_MHz": 0.501, "highest_NQR_line_MHz": 0.27}, "B2": {"Vzz_1e21_V_per_m2": 2.54, "asymmetry": 0.22, "Vzz_axis": "at 88° to its shortest bond (to O)", "isotope": "11B", "quadrupole_coupling_size_MHz": 2.49, "highest_NQR_line_MHz": 1.26}, "B3": {"Vzz_1e21_V_per_m2": 2.53, "asymmetry": 0.24, "Vzz_axis": "at 90° to its shortest bond (to O)", "isotope": "11B", "quadrupole_coupling_size_MHz": 2.48, "highest_NQR_line_MHz": 1.25}, "O1": {"Vzz_1e21_V_per_m2": 8.62, "asymmetry": 0.02, "isotope": "17O", "quadrupole_coupling_size_MHz": 5.33, "highest_NQR_line_MHz": 1.6}, "O2": {"Vzz_1e21_V_per_m2": 9.83, "asymmetry": 0.27, "isotope": "17O", "quadrupole_coupling_size_MHz": 6.09, "highest_NQR_line_MHz": 1.8}, "O3": {"Vzz_1e21_V_per_m2": 8.17, "asymmetry": 0.35, "isotope": "17O", "quadrupole_coupling_size_MHz": 5.06, "highest_NQR_line_MHz": 1.48}, "O4": {"Vzz_1e21_V_per_m2": 7.98, "asymmetry": 0.41, "isotope": "17O", "quadrupole_coupling_size_MHz": 4.94, "highest_NQR_line_MHz": 1.44}, "O5": {"Vzz_1e21_V_per_m2": 11.6, "asymmetry": 0.39, "isotope": "17O", "quadrupole_coupling_size_MHz": 7.19, "highest_NQR_line_MHz": 2.1}, "F1": {"Vzz_1e21_V_per_m2": 14.0, "asymmetry": 0.04}, "F2": {"Vzz_1e21_V_per_m2": 13.9, "asymmetry": 0.05}}}, "ground_state": {"method": "r²SCAN", "program": "dft", "energy_above_hull_meV_per_atom": 0, "magnetic_order": "none"}, "notes_on_the_results": {"notes": ["By Löwdin's projections, B1's p orbital along the axis of Vzz holds 0.51 electrons, and the two across it 0.56 each on average; B2's p orbital along the axis of Vzz holds 0.52 electrons, and the two across it 0.60 each on average; B3's p orbital along the axis of Vzz holds 0.52 electrons, and the two across it 0.60 each on average. These counts move charge from anions to cations, so they compare only between sites with like neighbours, and to about 0.03 electron. In our tests an imbalance of under 0.2 electron followed the gradient poorly."]}, "run_times": {"this_property": ["r²SCAN single point with electric field gradients (52 atoms, 60 k-points): 24 s on 16 vCPUs (AMD EPYC).", "r²SCAN single point (52 atoms, 60 k-points): 33 s on 16 vCPUs (AMD EPYC).", "Together these used 15 vCPU-minutes."]}}